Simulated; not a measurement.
{"series": "Exchange of EtCp in Mn(EtCp)2 with a co-reactant, in the gas", "what_changes": "the co-reactant", "about": "These values are gathered from the members' own records, and the series may have further members that aren't given here. A pair of members is compared in the methods that have both. The methods disagree on it if two put it in opposite orders, each by more than any stated margin, and it's otherwise too close to tell if one is within that margin. Signs are counted likewise. A percentage is null where the mean size is within the margin. Agreement between methods doesn't show that they're right.", "quantities": [{"quantity": "the reaction's enthalpy at 298 K, in kJ/mol", "methods_and_checks": ["Single points, in Gaussian bases, on PBE0-D3(BJ) structures, with shared vibrational and spin–orbit terms. CCSD(T) is in a triple-zeta basis, with MP2's correction to quadruple zeta. A member may never have been made. The check that follows covers only the members that are marked as within it. On 30 measured exchange enthalpies (nearly all the mean, per ligand, of replacing all of a centre's halides, methyls or hydrides with HF or water), ωB97M-V is off by a mean of 5 kJ/mol (11%), and passes the marks that were set beforehand."], "members": [{"member": "HF, which leaves F on the centre and gives H–EtCp", "note": "Without the double hybrid the functionals' values of the reaction energy still span 45 kJ/mol, and no CCSD(T) decides between them. The methods disagree on the spin of Mn(EtCp)2: the sextet is lower in PBE0-D3(BJ). Every value is for the doublet. Its own record has more doubts.", "ωB97M-V": -7.4, "PBE0-D3(BJ)": -39.8, "r²SCAN-D4": 5.5, "ωB97M(2)": 103.7}, {"member": "NH3, which leaves NH2 on the centre and gives H–EtCp", "note": "Without the double hybrid the functionals' values of the reaction energy still span 50 kJ/mol, and no CCSD(T) decides between them. The methods disagree on the spin of Mn(EtCp)2: the sextet is lower in PBE0-D3(BJ). Every value is for the doublet. Its own record has more doubts.", "ωB97M-V": 85.6, "PBE0-D3(BJ)": 50.5, "r²SCAN-D4": 100.2, "ωB97M(2)": 194.1}, {"member": "H2O, which leaves OH on the centre and gives H–EtCp", "note": "Without the double hybrid the functionals' values of the reaction energy still span 46 kJ/mol, and no CCSD(T) decides between them. The methods disagree on the spin of Mn(EtCp)2: the sextet is lower in PBE0-D3(BJ). Every value is for the doublet. Its own record has more doubts.", "ωB97M-V": 45.2, "PBE0-D3(BJ)": 11.6, "r²SCAN-D4": 57.1, "ωB97M(2)": 153.5}], "agreement": {"margin": 4.0, "all methods": {"on_each_member's_sign": {"agree": 2, "disagree": 1}, "on_each_pair's_order": {"agree": 3, "disagree": 0}}, "PBE0-D3(BJ) against ωB97M-V": {"on_each_member's_sign": {"agree": 3, "disagree": 0}, "on_each_pair's_order": {"agree": 3, "disagree": 0}, "mean_difference": -33.7, "mean_absolute_difference_as_percent_of_the_mean_size": 73.2, "mean_absolute_difference_in_changes_between_members_as_percent_of_their_mean_size": 2.9}, "r²SCAN-D4 against ωB97M-V": {"on_each_member's_sign": {"agree": 2, "disagree": 1}, "on_each_pair's_order": {"agree": 3, "disagree": 0}, "mean_difference": 13.1, "mean_absolute_difference_as_percent_of_the_mean_size": 28.5, "mean_absolute_difference_in_changes_between_members_as_percent_of_their_mean_size": 2.9}, "ωB97M(2) against ωB97M-V": {"on_each_member's_sign": {"agree": 2, "disagree": 1}, "on_each_pair's_order": {"agree": 3, "disagree": 0}, "mean_difference": 109.0, "mean_absolute_difference_as_percent_of_the_mean_size": 237.3, "mean_absolute_difference_in_changes_between_members_as_percent_of_their_mean_size": 3.0}}}, {"quantity": "the saddle point's enthalpy over the separate reactants at 298 K, in kJ/mol", "methods_and_checks": ["Single points, in Gaussian bases, on PBE0-D3(BJ) structures, with shared vibrational and spin–orbit terms. CCSD(T) is in a triple-zeta basis, with MP2's correction to quadruple zeta. A member may never have been made. The check that follows covers only the members that are marked as within it. A check on 9 measured activation energies (of β-hydride elimination from alkyls of B, Al and Ga, and of the decay of SiH4, Si2H6 and GeH4) missed its marks, as only 5 gave a saddle in PBE0. With ωB97M-V added for such saddles, 9 of the same cases give one, and ωB97M-V is off by a mean of 10 kJ/mol (6.3%), and most on Si2H6, whose saddle lies under its products. Its changes between like molecules are 83% off, and too few are clear for a verdict. Any complex of the two reactants isn't calculated here. Where a Lewis acid meets a base such as NH3 or H2O, the barrier from their complex can be higher by 100 kJ/mol or more."], "members": [{"member": "HF, which leaves F on the centre and gives H–EtCp", "note": "The saddle is a doublet, and leads to products of that spin or to their complex. Reaching the sextet product needs a change of spin, and a saddle in that spin may lie lower. Without the double hybrid the functionals' values of the reaction energy still span 45 kJ/mol, and no CCSD(T) decides between them. The methods disagree on the spin of Mn(EtCp)2: the sextet is lower in PBE0-D3(BJ). Every value is for the doublet. Its own record has more doubts.", "ωB97M-V": 118.2, "PBE0-D3(BJ)": 113.4, "r²SCAN-D4": 95.2, "ωB97M(2)": 150.5}, {"member": "NH3, which leaves NH2 on the centre and gives H–EtCp", "note": "The saddle is a doublet, and leads to products of that spin or to their complex. Reaching the sextet product needs a change of spin, and a saddle in that spin may lie lower. Without the double hybrid the functionals' values of the reaction energy still span 50 kJ/mol, and no CCSD(T) decides between them. The methods disagree on the spin of Mn(EtCp)2: the sextet is lower in PBE0-D3(BJ). Every value is for the doublet. Its own record has more doubts.", "ωB97M-V": 200.9, "PBE0-D3(BJ)": 176.1, "r²SCAN-D4": 155.6, "ωB97M(2)": 220.6}, {"member": "H2O, which leaves OH on the centre and gives H–EtCp", "note": "The saddle is a doublet, and leads to products of that spin or to their complex. Reaching the sextet product needs a change of spin, and a saddle in that spin may lie lower. Without the double hybrid the functionals' values of the reaction energy still span 46 kJ/mol, and no CCSD(T) decides between them. The methods disagree on the spin of Mn(EtCp)2: the sextet is lower in PBE0-D3(BJ). Every value is for the doublet. Its own record has more doubts.", "ωB97M-V": 155.2, "PBE0-D3(BJ)": 144.8, "r²SCAN-D4": 124.0, "ωB97M(2)": 183.1}], "agreement": {"margin": 4.0, "all methods": {"on_each_member's_sign": {"agree": 3, "disagree": 0}, "on_each_pair's_order": {"agree": 3, "disagree": 0}}, "PBE0-D3(BJ) against ωB97M-V": {"on_each_member's_sign": {"agree": 3, "disagree": 0}, "on_each_pair's_order": {"agree": 3, "disagree": 0}, "mean_difference": -13.3, "mean_absolute_difference_as_percent_of_the_mean_size": 8.4, "mean_absolute_difference_in_changes_between_members_as_percent_of_their_mean_size": 24.2}, "r²SCAN-D4 against ωB97M-V": {"on_each_member's_sign": {"agree": 3, "disagree": 0}, "on_each_pair's_order": {"agree": 3, "disagree": 0}, "mean_difference": -33.2, "mean_absolute_difference_as_percent_of_the_mean_size": 21.0, "mean_absolute_difference_in_changes_between_members_as_percent_of_their_mean_size": 27.0}, "ωB97M(2) against ωB97M-V": {"on_each_member's_sign": {"agree": 3, "disagree": 0}, "on_each_pair's_order": {"agree": 3, "disagree": 0}, "mean_difference": 26.6, "mean_absolute_difference_as_percent_of_the_mean_size": 16.8, "mean_absolute_difference_in_changes_between_members_as_percent_of_their_mean_size": 15.2}}}]}